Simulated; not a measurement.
{"formula": "SrCuAs", "space_group": "P6_3/mmc", "property": "point defect", "of": {"defect": "interstitial Sr"}, "method": {"name": "HSE06 supercell at one k-point, with the atoms held where r²SCAN left them after a search in PBEsol, and corrected for its size", "program": "VASP 6.6.1, with our DFT code for the band gap and the permittivities, our DFT code for the step to the valence-band top, and pydefect 0.10.1 for the correction", "known_error": "This sort of defect wasn't checked systematically, but donors' levels deeper than 0.1 eV were 0.3 eV from measured ones on average, and anion vacancies' 0.5 eV. Any check of this hybrid's levels against measurement, here or in the notes, used r²SCAN's step from the supercell's highest filled level to the valence-band top. None was repeated with the hybrid's own step, which is used here. That step is calculated in our DFT code, and is taken to be the same in VASP."}, "notes": ["Charges from +2 to 0 were calculated, in a supercell of 48 atoms whose images lie 11.2 Å apart. There, at one mean-value k-point, away from Γ, VASP relaxed eleven defect structures with PBEsol, and then, with r²SCAN, the best at each charge that the defect held. A relaxation stops, often at its first step in the second functional, once it is predicted to gain under 4 meV more in the first or 8 meV in the second, and that gain is counted. One that runs out of steps may have up to 50 meV left. The size correction (after Kumagai and Oba) uses a static permittivity of 16.5 to 19.2 by axis.", "Only its likeliest places were calculated, so a lower one may have been missed. Only the nearest neighbours are listed, so longer bonds may be left out."], "caution": "Some of these results are doubtful; see the notes after them.", "values": {"host_band_gap_eV": 0.54, "stable_charges": [2, 1, 0], "further_charges_may_be_stable": true, "transition_levels": [{"charges": "+2/+1", "above_valence_band_eV": null, "below_conduction_band_eV": null}, {"charges": "+1/0", "above_valence_band_eV": null, "below_conduction_band_eV": null}]}, "structure": {"cell": {"a": 4.248, "c": 8.566}, "sites": [["Sr", "2a", 0, 0, 0], ["Cu", "2c", "1/3", "2/3", 0.25], ["As", "2d", "1/3", "2/3", 0.75]], "relaxed_in": "r²SCAN", "starting_structure": "a calculated one from the Materials Project"}, "ground_state": {"method": "r²SCAN", "program": "our DFT code", "energy_above_hull_meV_per_atom": 0, "magnetic_order": "none"}, "notes_on_the_results": {"notes": ["VASP then ran HSE06 on three of the defect's structures and on the perfect cell, with the atoms held. Those are the states that were stable in r²SCAN or might become so, and the hybrid hasn't tested any other charge. The valence-band top is the perfect cell's highest level, moved by HSE06's own step from its k-point to the true top, and the gap of 0.5 eV is HSE06's by our DFT code. The step from the perfect cell's highest filled level to the valence-band top is 0.55 eV, by two HSE06 runs in our DFT code on r²SCAN's structures: the perfect supercell at its one k-point, and the crystal's own cell on a k-mesh. Having only one k-point shifts that level, usually downwards through the exact exchange, and counting the step from it cancels that error.", "A carrier is widely spread in the hybrid. In so small a cell its exchange with itself and the size correction then make its level too deep, so that isn't settled.", "As the Fermi level rises through the gap, the defect's charge goes from +2 to +1, then 0. (+2/+1) isn't settled, and came out 0.13 eV above the valence-band top and 0.40 eV below the conduction-band bottom. (+1/0) isn't settled, and came out 0.38 eV above the valence-band top and 0.16 eV below the conduction-band bottom. No negative state was found to be stable in the gap.", "At a charge of +2, it has 1 Cu at 2.75 Å, 4 As at 2.87 to 2.98 Å and 3 Sr at 3.03 Å, and one Cu atom has moved 1.5 Å away from it. At a charge of +1, with one unpaired electron and 48% of the atoms' spin on six Sr and one Cu, it has 1 Cu at 2.78 Å, 4 As at 2.89 to 3.00 Å and 3 Sr at 2.98 to 3.01 Å, and one Cu atom has moved 1.5 Å away from it. At a charge of 0, it has 1 Cu at 2.77 Å, 4 As at 2.90 to 3.00 Å and 3 Sr at 2.98 Å, and one Cu atom has moved 1.4 Å away from it.", "At a charge of +1 and 0 a carrier has a wide orbital, which in so small a cell gains up to 0.12 eV too much by exchange with itself, so it may be bound that much less.", "No run was made at a negative charge, since the search stops where PBEsol shows no level of the defect's own for more electrons, so such a state isn't ruled out. That near the valence-band top, and at so high a charge, (+2/+1) may not lie in the gap at all, given the error of the correction for the cell's size. At charges of +2 and 0, five of the structures began with this Sr exchanged with a nearby Cu. None of those structures led to a form of this defect that holds its charge and is clearly lower than the states that are given. Once this Sr has the site of one Cu, and that atom lies about 3.6 Å away or more, the two are taken as separate defects, and aren't counted here. Those may together cost less.", "The remaining notes are on the crystal's structure and ground state.", "In r²SCAN, a gap as narrow as this crystal's is often half the real one, or less."]}, "run_times": {"this_property": ["Our DFT code, r²SCAN single point (6 atoms, 81 k-points): 6 s on 4 vCPUs (AMD EPYC).", "Our DFT code, HSE06 single point with band energies, 2 runs (6 atoms, 196 k-points): 44 s (bands at 3 k-points) and 57 s (bands at 1 k-point) on 16 vCPUs (AMD EPYC).", "Our DFT code, r²SCAN single point with band energies (6 atoms, 196 k-points, bands at 4 k-points): 8 s on 4 vCPUs (AMD EPYC).", "Our DFT code, r²SCAN DFPT Γ-point phonons, permittivity and Born charges with their ground state (6 atoms, 405 k-points, further k-points of its own for the field's response): 66 s on 16 vCPUs (AMD EPYC).", "pydefect, finite-size charge corrections, 11 runs: 2 to 3 s each on 4 vCPUs, summing to 27 s.", "Our DFT code, HSE06 single point of the perfect supercell for the step to the valence-band top (48 atoms, 1 k-point): 44 s on 16 vCPUs (Intel Xeon).", "Our DFT code, HSE06 single point with band edges for the step to the valence-band top (6 atoms, 147 k-points): 26 s on 16 vCPUs (Intel Xeon).", "Its runs, timed or not, include those on the perfect crystal, and the semilocal search for the defect's structures."]}}